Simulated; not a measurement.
{"series": "A molecule breaks one of its bonds on a bare surface (the etchant: CH₃Cl)", "what_changes": "the surface and its site", "about": "These values are gathered from the members' own records, and the series may have further members that aren't given here. A pair of members is compared in the methods that have both. The methods disagree on it if two put it in opposite orders, each by more than any stated margin, and it's otherwise too close to tell if one is within that margin. Signs are counted likewise. A percentage is null where the mean size is within the margin. Agreement between methods doesn't show that they're right.", "quantities": [{"quantity": "the barrier from the lowest earlier minimum on the surface to the saddle, in eV"}, {"quantity": "the largest rise on the whole way from the reactants to the products, any desorption included, in eV"}, {"quantity": "the saddle's energy from the gas, in eV"}, {"quantity": "the adsorption energy, in eV", "methods_and_checks": ["Plane-wave PAW DFT on slabs in VASP 6.6.1, with no zero-point terms. A learned potential proposed the structures, r²SCAN+rVV10 converged them, and any other method is a single point on those. This sort of step hasn't been checked against measurements. Where 17 saddles from the same search were set against experiments, mostly for small molecules on silicon and metals, r²SCAN+rVV10's energy from the gas was off by 0.38 eV on average (70% of their mean size), and too low in 16. These checks, and any counts of repeated searches, are from calculations in our DFT code, another code. The quickest 26 of 28 steps that were searched afresh in both codes had the same sort of outcome, though in one a search found only a part of the path. Their r²SCAN+rVV10 barriers and other energies differed by a mean 0.018 eV (under 2%), and by at most 0.05 eV but for two reaction energies (0.13 and 0.28 eV), whose searches probably found different products. The other 2 weren't compared. RPBE has no dispersion term, so can put a state that dispersion binds, as it does a large adsorbed molecule, far too high. The methods' agreement is therefore also counted without it."], "members": [{"member": "a free monolayer of MoS₂, with one top S in 16 missing", "r²SCAN+rVV10": -0.29, "HSE06-D3(BJ)": -0.37, "rev-vdW-DF2": -0.28, "RPBE": 0.14}, {"member": "bare AlN(10-10)", "r²SCAN+rVV10": -1.0, "HSE06-D3(BJ)": -1.03, "rev-vdW-DF2": -0.92, "RPBE": -0.39}, {"member": "bare Cu₂O(111)", "note": "Its own record lists a doubt. Its path starts after some of the surface's atoms have changed their bonds, whose barrier wasn't calculated.", "r²SCAN+rVV10": -0.96, "HSE06-D3(BJ)": -1.01, "rev-vdW-DF2": -0.87, "RPBE": -0.24}, {"member": "bare GaAs(110)", "r²SCAN+rVV10": -0.52, "HSE06-D3(BJ)": -0.57, "rev-vdW-DF2": -0.44, "RPBE": 0.09}, {"member": "bare GaN(10-10)", "r²SCAN+rVV10": -0.84, "HSE06-D3(BJ)": -0.83, "rev-vdW-DF2": -0.74, "RPBE": -0.21}, {"member": "bare GaSb(110)", "r²SCAN+rVV10": -0.48, "HSE06-D3(BJ)": -0.55, "rev-vdW-DF2": -0.42, "RPBE": 0.1}, {"member": "bare Ge(111), with adatoms and rest atoms (2×2)", "note": "Its own record lists a doubt.", "r²SCAN+rVV10": -0.36, "HSE06-D3(BJ)": -0.41, "rev-vdW-DF2": -0.35, "RPBE": 0.16}, {"member": "bare InAs(110)", "r²SCAN+rVV10": -0.54, "HSE06-D3(BJ)": -0.58, "rev-vdW-DF2": -0.47, "RPBE": 0.03}, {"member": "bare In₀.₅Ga₀.₅As(110)", "note": "Its own record lists a doubt.", "r²SCAN+rVV10": -0.58, "HSE06-D3(BJ)": -0.61, "rev-vdW-DF2": -0.48, "RPBE": 0.04}, {"member": "bare MgO(100)", "r²SCAN+rVV10": -0.4, "HSE06-D3(BJ)": -0.47, "rev-vdW-DF2": -0.32, "RPBE": 0.12}, {"member": "bare Si₀.₅Ge₀.₅(100), with buckled dimers (p(2×2))", "note": "Its own record lists a doubt.", "r²SCAN+rVV10": -0.65, "HSE06-D3(BJ)": -0.66, "RPBE": 0.11}, {"member": "bare amorphous Al₂O₃", "note": "Its own record lists a doubt.", "r²SCAN+rVV10": -0.85, "HSE06-D3(BJ)": -0.83, "rev-vdW-DF2": -0.77, "RPBE": -0.26}, {"member": "bare bixbyite In₂O₃(111)", "r²SCAN+rVV10": -0.83, "HSE06-D3(BJ)": -0.8, "rev-vdW-DF2": -0.71, "RPBE": -0.1}, {"member": "bare bixbyite Y₂O₃(111)", "note": "Its own record lists a doubt.", "r²SCAN+rVV10": -0.92, "HSE06-D3(BJ)": -0.92, "rev-vdW-DF2": -0.83, "RPBE": -0.25}, {"member": "bare hexagonal La₂O₃(0001)", "note": "Its own record lists a doubt.", "r²SCAN+rVV10": -0.44, "HSE06-D3(BJ)": -0.51, "rev-vdW-DF2": -0.39, "RPBE": 0.03}, {"member": "bare rutile GeO₂(110)", "note": "Its own record lists a doubt.", "r²SCAN+rVV10": -0.84, "HSE06-D3(BJ)": -0.78, "rev-vdW-DF2": -0.71, "RPBE": 0.04}, {"member": "bare rutile SnO₂(110)", "note": "Its own record lists a doubt.", "r²SCAN+rVV10": -1.01, "HSE06-D3(BJ)": -0.98, "rev-vdW-DF2": -0.85, "RPBE": -0.14}, {"member": "bare wurtzite ZnO(10-10)", "r²SCAN+rVV10": -0.77, "HSE06-D3(BJ)": -0.74, "rev-vdW-DF2": -0.65, "RPBE": -0.12}, {"member": "bare α-Al₂O₃(1-102)", "r²SCAN+rVV10": -0.81, "HSE06-D3(BJ)": -0.82, "rev-vdW-DF2": -0.71, "RPBE": -0.02}, {"member": "bare β-Si₃N₄(10-10)", "note": "Its own record lists a doubt.", "HSE06-D3(BJ)": -1.26, "rev-vdW-DF2": -1.17, "RPBE": -0.55}]}, {"quantity": "the reaction energy, in eV", "methods_and_checks": ["Plane-wave PAW DFT on slabs in VASP 6.6.1, with no zero-point terms. A learned potential proposed the structures, r²SCAN+rVV10 converged them, and any other method is a single point on those. This sort of step hasn't been checked against measurements. Where 17 saddles from the same search were set against experiments, mostly for small molecules on silicon and metals, r²SCAN+rVV10's energy from the gas was off by 0.38 eV on average (70% of their mean size), and too low in 16. These checks, and any counts of repeated searches, are from calculations in our DFT code, another code. The quickest 26 of 28 steps that were searched afresh in both codes had the same sort of outcome, though in one a search found only a part of the path. Their r²SCAN+rVV10 barriers and other energies differed by a mean 0.018 eV (under 2%), and by at most 0.05 eV but for two reaction energies (0.13 and 0.28 eV), whose searches probably found different products. The other 2 weren't compared. RPBE has no dispersion term, so can put a state that dispersion binds, as it does a large adsorbed molecule, far too high. The methods' agreement is therefore also counted without it. A member's note names its product. In a plain one just one of the gas's bonds has parted, no halogen has taken the site of one of the surface's anions, and no two of those have bonded. A product that has reacted further can lie far lower, and so doesn't compare with plain ones."], "members": [{"member": "a free monolayer of MoS₂, with one top S in 16 missing", "note": "Its path ends as CH₃ (near the surface, with no covalent bond to it) + Cl (on 3 Mo). It's to the lowest product found, which is at another bond or site than the path. The path's own is +0.23 eV in r²SCAN+rVV10. The lowest product found with no other bond of the gas parted is CH₃ (on 1 S) + Cl (on 2 Mo).", "r²SCAN+rVV10": -0.16, "HSE06-D3(BJ)": -0.51, "rev-vdW-DF2": -0.11, "RPBE": 1.1}, {"member": "bare AlN(10-10)", "note": "Its path ends as CH₃ (on 1 Al and 1 N) + Cl (on 1 Al). It's to the lowest product found, which is at another bond or site than the path. The path's own is -2.80 eV in r²SCAN+rVV10. The lowest product found with no other bond of the gas parted is CH₃ (on 1 N) + Cl (on 1 Al).", "r²SCAN+rVV10": -3.31, "HSE06-D3(BJ)": -3.38, "rev-vdW-DF2": -3.11, "RPBE": -2.35}, {"member": "bare Cu₂O(111)", "note": "Its own record lists a doubt. Its path starts after some of the surface's atoms have changed their bonds, whose barrier wasn't calculated. Its path ends as CH₃ (on 1 Cu) + Cl (on 1 Cu), with the surface's Cu78–Cu90 and Cu80–Cu84 formed, and Cu61–Cu80, Cu80–Cu81 and Cu80–Cu90 parted.", "r²SCAN+rVV10": -1.8, "HSE06-D3(BJ)": -1.06, "rev-vdW-DF2": -1.46, "RPBE": -0.77}, {"member": "bare GaAs(110)", "note": "Its path ends as CH₃ (on 1 As) + Cl (on 1 Ga). It's to the lowest product found, which is at another bond or site than the path. The lowest product found with no other bond of the gas parted is another form of CH₃ (on 1 As) + Cl (on 1 Ga).", "r²SCAN+rVV10": -1.84, "HSE06-D3(BJ)": -1.91, "rev-vdW-DF2": -1.63, "RPBE": -1.02}, {"member": "bare GaN(10-10)", "note": "Its path ends as CH₃ (on 1 N) + Cl (on 1 Ga). It's to the lowest product found, which is at another bond or site than the path. The path's own is -2.52 eV in r²SCAN+rVV10. The lowest product found with no other bond of the gas parted is another form of CH₃ (on 1 N) + Cl (on 1 Ga).", "r²SCAN+rVV10": -3.02, "HSE06-D3(BJ)": -3.06, "rev-vdW-DF2": -2.77, "RPBE": -2.0}, {"member": "bare GaSb(110)", "note": "Its path ends as CH₃ (on 1 Sb) + Cl (on 1 Ga). It's to the lowest product found, which is at another bond or site than the path. The path's own is -1.44 eV in r²SCAN+rVV10. The lowest product found with no other bond of the gas parted is another form of CH₃ (on 1 Sb) + Cl (on 1 Ga).", "r²SCAN+rVV10": -1.69, "HSE06-D3(BJ)": -1.77, "rev-vdW-DF2": -1.52, "RPBE": -0.98}, {"member": "bare Ge(111), with adatoms and rest atoms (2×2)", "note": "Its own record lists a doubt. Its path ends as CH₃ (on 1 Ge) + Cl (on 1 Ge).", "r²SCAN+rVV10": -2.08, "HSE06-D3(BJ)": -2.12, "rev-vdW-DF2": -1.72, "RPBE": -1.4}, {"member": "bare InAs(110)", "note": "Its path ends as CH₃ (on 1 As) + Cl (on 1 In). It's to the lowest product found, which is at another bond or site than the path. The lowest product found with no other bond of the gas parted is another form of CH₃ (on 1 As) + Cl (on 1 In).", "r²SCAN+rVV10": -1.66, "HSE06-D3(BJ)": -1.73, "rev-vdW-DF2": -1.48, "RPBE": -0.98}, {"member": "bare In₀.₅Ga₀.₅As(110)", "note": "Its own record lists a doubt. Its path ends as CH₃ (on 1 As) + Cl (on 1 In). It's to the lowest product found, which is at another bond or site than the path. The path's own is -1.49 eV in r²SCAN+rVV10. The lowest product found with no other bond of the gas parted is CH₃ (on 1 As) + Cl (on 1 Ga).", "r²SCAN+rVV10": -1.83, "HSE06-D3(BJ)": -1.9, "rev-vdW-DF2": -1.62, "RPBE": -1.04}, {"member": "bare MgO(100)", "note": "Its path ends as CH₃ (on 1 O) + Cl (on 1 Mg).", "r²SCAN+rVV10": -0.38, "HSE06-D3(BJ)": -0.49, "rev-vdW-DF2": -0.21, "RPBE": 0.32}, {"member": "bare Si₀.₅Ge₀.₅(100), with buckled dimers (p(2×2))", "note": "Its own record lists a doubt. Its path ends as CH₃ (on 1 Ge) + Cl (on 1 Si). It's to the lowest product found, which is at another bond or site than the path. The path's own is -2.81 eV in r²SCAN+rVV10. The lowest product found with no other bond of the gas parted is CH₃ (on 1 Si) + Cl (on 1 Si).", "r²SCAN+rVV10": -3.16, "HSE06-D3(BJ)": -3.08, "rev-vdW-DF2": -2.76, "RPBE": -2.3}, {"member": "bare amorphous Al₂O₃", "note": "Its own record lists a doubt. Its path ends as CH₃ (on 1 O) + Cl (on 1 Al), with the surface's O50–Al88 and O56–Al88 formed, and O67–Al75 parted. It's to the lowest product found, which is at another bond or site than the path. The path's own is -1.63 eV in r²SCAN+rVV10. The lowest product also has O50–Al88 and O56–Al88 formed, and O67–Al75 parted, which its energy includes. The lowest product found with no other bond of the gas parted is another form of CH₃ (on 1 O) + Cl (on 1 Al).", "r²SCAN+rVV10": -2.4, "HSE06-D3(BJ)": -2.38, "rev-vdW-DF2": -2.32, "RPBE": -1.67}, {"member": "bare bixbyite In₂O₃(111)", "note": "Its path ends as CH₃ (on 1 O) + Cl (on 2 In). It's to the lowest product found, which is at another bond or site than the path. The path's own is -1.98 eV in r²SCAN+rVV10. The lowest product found with no other bond of the gas parted is another form of CH₃ (on 1 O) + Cl (on 2 In).", "r²SCAN+rVV10": -2.58, "HSE06-D3(BJ)": -2.57, "rev-vdW-DF2": -2.28, "RPBE": -1.48}, {"member": "bare bixbyite Y₂O₃(111)", "note": "Its own record lists a doubt. Its path ends as CH₃ (on 1 O) + Cl (on 3 Y).", "r²SCAN+rVV10": -3.21, "HSE06-D3(BJ)": -3.27, "rev-vdW-DF2": -2.94, "RPBE": -2.19}, {"member": "bare hexagonal La₂O₃(0001)", "note": "Its own record lists a doubt. Its path ends as CH₃ (on 1 O) + Cl (on 2 La), with the surface's La57–O84 formed. It's to the lowest product found, which is at another bond or site than the path. The lowest product also has La58–O85 and La60–O87 formed, which its energy includes. The lowest product found with no other bond of the gas parted is CH₃ (on 1 O) + Cl (on 3 La).", "r²SCAN+rVV10": -1.64, "HSE06-D3(BJ)": -1.84, "rev-vdW-DF2": -1.41, "RPBE": -0.67}, {"member": "bare rutile GeO₂(110)", "note": "Its own record lists a doubt. Its path ends as CH₃ (on 1 O) + Cl (on 1 Ge).", "r²SCAN+rVV10": -1.64, "HSE06-D3(BJ)": -1.61, "rev-vdW-DF2": -1.41, "RPBE": -0.45}, {"member": "bare rutile SnO₂(110)", "note": "Its own record lists a doubt. Its path ends as CH₃ (on 1 O) + Cl (on 1 Sn).", "r²SCAN+rVV10": -2.2, "HSE06-D3(BJ)": -2.23, "rev-vdW-DF2": -1.87, "RPBE": -1.02}, {"member": "bare wurtzite ZnO(10-10)", "note": "Its path ends as CH₃ (on 1 O) + Cl (on 2 Zn). It's to the lowest product found, which is at another bond or site than the path. The path's own is -1.63 eV in r²SCAN+rVV10. The lowest product found with no other bond of the gas parted is another form of CH₃ (on 1 O) + Cl (on 2 Zn).", "r²SCAN+rVV10": -1.97, "HSE06-D3(BJ)": -1.93, "rev-vdW-DF2": -1.73, "RPBE": -1.06}, {"member": "bare α-Al₂O₃(1-102)", "note": "Its path ends as CH₃ (on 1 O) + Cl (on 1 Al). It's to the lowest product found, which is at another bond or site than the path. The path's own is -1.20 eV in r²SCAN+rVV10. The lowest product found with no other bond of the gas parted is another form of CH₃ (on 1 O) + Cl (on 1 Al).", "r²SCAN+rVV10": -1.35, "HSE06-D3(BJ)": -1.36, "rev-vdW-DF2": -1.2, "RPBE": -0.39}, {"member": "bare β-Si₃N₄(10-10)", "note": "Its own record lists a doubt. Its path ends as CH₃ (on 1 N) + Cl (on 1 Si), with the surface's N44–Si80 parted. It's to the lowest product found, which is at another bond or site than the path. The path's own is -4.27 eV in r²SCAN+rVV10. The lowest product also has N44–Si80 parted, which its energy includes. The lowest product found with no other bond of the gas parted is CH₃ (on 1 Si) + Cl (on 1 Si), with the surface's N44–Si80 and N45–Si81 and N47–Si83 parted, which leaves two unpaired electrons on the surface.", "r²SCAN+rVV10": -4.93, "HSE06-D3(BJ)": -4.38, "rev-vdW-DF2": -4.61, "RPBE": -4.31}], "agreement": {"margin": 0.03, "all methods but RPBE": {"on_each_member's_sign": {"agree": 20, "disagree": 0}, "on_each_pair's_order": {"agree": 172, "disagree": 8, "too_close_to_tell": 10}}, "all methods": {"on_each_member's_sign": {"agree": 18, "disagree": 2}, "on_each_pair's_order": {"agree": 167, "disagree": 11, "too_close_to_tell": 12}}, "HSE06-D3(BJ) against r²SCAN+rVV10": {"on_each_member's_sign": {"agree": 20, "disagree": 0}, "on_each_pair's_order": {"agree": 174, "disagree": 6, "too_close_to_tell": 10}, "mean_difference": 0.0135, "mean_absolute_difference_as_percent_of_the_mean_size": 6.2, "mean_absolute_difference_in_changes_between_members_as_percent_of_their_mean_size": 18.6}, "rev-vdW-DF2 against r²SCAN+rVV10": {"on_each_member's_sign": {"agree": 20, "disagree": 0}, "on_each_pair's_order": {"agree": 179, "disagree": 2, "too_close_to_tell": 9}, "mean_difference": 0.235, "mean_absolute_difference_as_percent_of_the_mean_size": 10.9, "mean_absolute_difference_in_changes_between_members_as_percent_of_their_mean_size": 9.0}, "RPBE against r²SCAN+rVV10": {"on_each_member's_sign": {"agree": 18, "disagree": 2}, "on_each_pair's_order": {"agree": 175, "disagree": 6, "too_close_to_tell": 9}, "mean_difference": 0.91, "mean_absolute_difference_as_percent_of_the_mean_size": 42.5, "mean_absolute_difference_in_changes_between_members_as_percent_of_their_mean_size": 19.3}}}]}